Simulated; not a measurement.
{"formula": "Bi6Cu3S10I", "space_group": "Pnma", "property": "a calculation that gave no result", "of": "relaxed structure and ground state", "method": {"name": "LAK", "program": "VASP 6.6.1", "in_general": "The crystal is relaxed with density functional theory in VASP, a plane-wave PAW code, using LAK, a meta-GGA functional, with spin. DFT starts from a learned potential's guess (PET-MAD or PET-OMat) where that lies near the starting structure, and from the starting structure too where the guess goes far. A few collinear magnetic orders are tried wherever a moment survives, and the relaxation keeps the starting symmetry unless such an order lowers it. All this is at 0 K, for perfectly ordered crystals, without zero-point energy, spin–orbit coupling, a Hubbard U or long-range dispersion forces. VASP gives the energies, forces and stresses, and our own optimiser moves the atoms and the cell, with the stress corrected for the finite cutoff."}, "notes": ["Its times may leave out other runs that it had begun."], "structure": {"relaxed_in": null, "starting_structure": "a measured one from the Crystallography Open Database", "before_relaxation": {"space_group": "Pnma", "cell": {"a": 17.476, "b": 4.008, "c": 27.391}, "sites": [["Bi", "4c", 0.0088, 0.25, 0.1457], ["Bi", "4c", 0.136, 0.25, 0.7421], ["Bi", "4c", 0.2433, 0.25, 0.345], ["Bi", "4c", 0.336, 0.25, 0.0738], ["Bi", "4c", 0.3998, 0.25, 0.5067], ["Bi", "4c", 0.4566, 0.25, 0.9375], ["Cu", "4c", 0.0509, 0.25, 0.3115], ["Cu", "4c", 0.3174, 0.25, 0.6191], ["Cu", "4c", 0.3503, 0.25, 0.7523], ["S", "4c", 0.0297, 0.25, 0.9464], ["S", "4c", 0.0836, 0.25, 0.5116], ["S", "4c", 0.1372, 0.25, 0.0764], ["S", "4c", 0.1425, 0.25, 0.8371], ["S", "4c", 0.1929, 0.25, 0.635], ["S", "4c", 0.24, 0.25, 0.2498], ["S", "4c", 0.3757, 0.25, 0.834], ["S", "4c", 0.4068, 0.25, 0.679], ["S", "4c", 0.4705, 0.25, 0.2522], ["S", "4c", 0.4746, 0.25, 0.1147], ["I", "4c", 0.2506, 0.25, 0.9546]]}}, "notes_on_the_results": {"notes": ["It was stopped before it finished."]}, "run_times": {"this_calculation": ["The learned potential PET-MAD, first guess at the structure, which DFT may not use (80 atoms): 14 s on 4 vCPUs (AMD EPYC).", "VASP, LAK single point (80 atoms, 5 k-points, spin-polarised, light settings): 77 min on 16 vCPUs (Intel Xeon).", "VASP, LAK single point (80 atoms, 32 k-points): 89 min on 32 vCPUs (Intel Xeon).", "The learned potential PET-OMat, finite-difference Hessian to precondition DFT's relaxation, 2 runs (80 atoms): 18 to 24 s each on 4 vCPUs.", "VASP, LAK relaxation (80 atoms, 8 k-points, 17 steps): 8.3 h on 32 vCPUs (Intel Xeon).", "VASP, LAK relaxation, unfinished (80 atoms, 12 k-points): 10 h on 32 vCPUs (Intel Xeon).", "Together these used 653 vCPU-hours."]}}